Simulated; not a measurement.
{"formula": "TlAc3Se2", "space_group": "Immm", "property": "relaxed structure and formation energy", "method": {"name": "r²SCAN+rVV10", "program": "our DFT code", "known_error": "On compounds with a large volume per atom in our tests, it missed measured formation enthalpies by 0.06 eV per atom and volumes by 1.7% on average."}, "notes": ["A learned potential took the relaxation's first steps, and DFT finished it. No distortion of lower symmetry was looked for, except any that an order of spins or orbitals brings, so the crystal may be unstable against one.", "The values with spin–orbit coupling rest on a further run, with no atom moved. All the others leave it out. In our tests on six compounds, our DFT code and VASP differed by 0.01 eV per atom on average in the coupling's effect on the formation energy.", "The hull is built from a list of measured and predicted phases of these elements, in the same method. Most of those were relaxed by a learned potential and then loosely by DFT, which in a few left the potential's cell as it was.", "Without spin–orbit coupling, which lowers free atoms of Tl, Pb, Bi and Po, the cohesive energy is too high.", "The states at the Fermi level are averaged over about 0.1 eV.", "A label such as Ac1 counts that element's sites, in the structure's order.", "The formation energy is relative to hcp Tl, fcc Ac and trigonal Se.", "Our list of phases has no other structure of this formula, so none was compared.", "Actinium has no stable isotope, so this crystal is radioactive."], "structure": {"cell": {"a": 4.501, "b": 6.486, "c": 14.004}, "sites": [["Tl", "2a", 0, 0, 0], ["Ac", "2d", 0.5, 0, 0.5], ["Ac", "4j", 0.5, 0, 0.1738], ["Se", "4i", 0, 0, 0.3348]], "relaxed_in": "r²SCAN+rVV10", "before_relaxation": {"source": "a calculated one from the Alexandria database", "space_group": "Immm", "cell": {"a": 4.494, "b": 6.528, "c": 14.128}, "sites": [["Tl", "2a", 0, 0, 0], ["Ac", "2d", 0.5, 0, 0.5], ["Ac", "4j", 0.5, 0, 0.1759], ["Se", "4i", 0, 0, 0.3353]]}}, "values": {"formation_energy_eV_per_atom": -1.621, "energy_above_hull_meV_per_atom": 17, "cohesive_energy_eV_per_atom": 4.83, "band_gap_eV": 0.0, "states_at_fermi_level_per_eV_per_atom": 0.27, "unenhanced_sommerfeld_coefficient_mJ_per_K2_per_mol_of_atoms": 0.64, "density_g_per_cm3": 8.48, "volume_Å3_per_atom": 34.07, "magnetic_order": "none", "formation_energy_with_spin_orbit_eV_per_atom": -1.646, "band_gap_with_spin_orbit_eV": 0.0, "states_at_fermi_level_with_spin_orbit_per_eV_per_atom": 0.28, "dimensions_of_bonding": 3, "is_polar": false, "nearest_neighbours_Å": {"Ac–Se": 3.19, "Tl–Ac": 3.24}, "neighbours": {"Tl": "6 Ac (2 at 3.24 and 4 at 3.32 Å) [octahedron, angles 85 to 95°]", "Ac1": "4 Se at 3.23 Å and 2 Tl at 3.24 Å", "Ac2": "4 Se (2 at 3.19 and 2 at 3.25 Å) and 2 Tl at 3.32 Å [AcSe₄, with angles of 90, 92 and 176°]", "Se": "6 Ac (2 at 3.19, 2 at 3.23 and 2 at 3.25 Å) [SeAc₆ octahedron]"}, "lowest_mixture_of_other_formulas": [{"formula": "TlAc4Se3", "space_group": "I4/mmm", "share_of_atoms": 0.889, "formation_energy_eV_per_atom": -1.78, "structure_is_from": "Alexandria"}, {"formula": "AcTl", "space_group": "Cmcm", "share_of_atoms": 0.111, "formation_energy_eV_per_atom": -0.51, "structure_is_by_analogy": true}], "energy_above_that_mixture_meV_per_atom": 17}, "notes_on_the_results": {"notes": ["Through its 4 Se, Ac1 shares edges with 4 Ac, and corners with 12 Ac (Ac–Se–Ac 92 to 179°). Through its 4 Se, Ac2 shares edges with 5 Ac, and corners with 10 Ac (Ac–Se–Ac 90 to 179°). That count leaves out Tl.", "The relaxed crystal is itself among the listed phases, one from Alexandria.", "No lower state came from starting with parallel spins.", "Its electrons could fill whole bands, but these overlap the next by at least 0.98 eV."]}, "run_times": {"relaxation_and_ground_state": ["The learned potential PET-MAD, first guess at the structure, which DFT may not use (6 atoms): 14 s on 4 vCPUs (Intel Xeon).", "Our DFT code, r²SCAN+rVV10 single point, 5 runs (6 atoms): from 9 s (160 k-points, light settings) to 29 s (160 k-points, spin-polarised, light settings) on 4 vCPUs (AMD EPYC), summing to 1.9 min.", "Our DFT code, r²SCAN+rVV10 relaxation (6 atoms, 200 k-points, 7 steps): 28 s on 16 vCPUs (AMD EPYC).", "Our DFT code, r²SCAN+rVV10 single point with band energies (6 atoms, 240 k-points, bands at 193 k-points): 18 s on 16 vCPUs (Intel Xeon).", "Our DFT code, r²SCAN+rVV10 single point with density of states (6 atoms, 135 k-points, 1,080-point k-mesh for the density of states): 7 s on 16 vCPUs (AMD EPYC).", "Our DFT code, r²SCAN+rVV10+SOC single point with density of states (6 atoms, 135 k-points, 1,080-point k-mesh for the density of states): 3.4 min on 16 vCPUs (Intel Xeon).", "Together these used 77 vCPU-minutes."]}}